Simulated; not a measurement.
{"material": "amorphous SiO₂/largely crystalline HfO₂ with an oxide layer of 75% Ge and 25% B", "family": "dipole layers between amorphous silica and largely crystalline hafnia", "design": {"dopant": "Ge", "codopant": "B", "share": 25}, "added_cations_1e14_per_cm2": {"B": 1.81, "Ge": 5.44}, "method": "Learned potentials made this structure. NEP89 quenched the two films, and PET-MAD relaxed them, and then, with every mass set to 25 u, melted the middle of the stack at 5000 K, held it at 3200 K for 4.5 ps, cooled it to 1400 K in 9 ps and then to 100 K, and relaxed it. r²SCAN in our DFT code at 500 eV (PAW, Γ point, dipole correction) then relaxed it for up to 12 steps, towards 0.12 eV/Å. Atoms tagged 0 stayed where the potentials put them, and those tagged 2 moved as one body. The undoped stacks' and crystalline oxides' values were calculated beforehand in our DFT code, with the same PAW files. A threshold shift is the vacuum step of a blank, which is the same stack with a layer of HfO₂, less this stack's.", "check_against_measurements": {"summary": "This method missed its check against measured shifts twice. At first, against the stack with no layer, only three of La, Al, Y, Mg and Sc had the right sign, where four were asked. The blank was brought in after that, and Ti, Ta, Sr and three lanthanides were tried, the last with Y standing in for them in the melt. Differences between layers were then 0.32 V off (root mean square), where 0.25 was allowed and predicting no change gives 0.44. Against the blank, ten of the 11 shifts were too negative, and two of the three measured as positive weren't reproduced. The most negative shift was about twice the largest reported for it, and for the four new elements with negative measured shifts, differences were no better than predicting none. So the check supports a large change's direction, and not its size. Most measured doses are unknown, and two values are inferred from abstracts. The other elements, and the gap, thickness and energy, are unchecked.", "properties": {"threshold shift": {"bar": "missed, with differences between layers 0.32 V off, where 0.25 was allowed and predicting no change gives 0.44, and two of three measured positive shifts not reproduced", "least_change_taken_as_resolved": "0.75 V"}}}, "limits": "There is no silicon channel, gate metal or fixed charge, and the layer was put at the interface by hand. The potentials have no explicit long-range electrostatics. PET-MAD's energies favour large dipoles more than r²SCAN's do, so it probably exaggerates differences between layers. The slab's free faces can set its gap. The melt's height is fixed by an assumed volume for each oxide, which the added thickness mostly repeats.", "zero_of_the_shifts": "The blank only adds HfO₂ to HfO₂, which should shift nothing, yet its vacuum step lies 0.26 ± 0.05 V from that of the stack with no layer, for an unknown cause. So the zero of these shifts is unsure by about that much, and those from the blank were mostly more negative than the measured ones. This layer's mean shift is negative from the blank and positive from the stack with no layer, so the calculation doesn't show which way it moves a threshold.", "cells": 124, "threshold_shift_V": {"mean": -0.161, "standard_error": 0.087}, "added_thickness_angstrom": {"mean": 2.559, "standard_error": 0.022}, "slab_gap_r2SCAN_plus_HSE06_opening_eV": {"mean": 4.771, "standard_error": 0.062}, "energy_per_cation_from_crystalline_oxide_eV": {"mean": 0.318, "standard_error": 0.03}, "single_cells_shifts_V": [-0.27, -0.34, 0.19, -0.16, -0.32, 0.77, 0.55, -1.01, -0.04, -1.89, -0.31, 0.67, -4.25, 0.44, 0.73, -0.55, -0.97, 0.13, 1.17, -0.94, 0.25, 0.0, 0.01, 0.27, -0.44, -0.44, -0.6, 0.76, -0.19, -0.98, -0.57, -3.11, 0.47, 0.83, -1.32, 0.58, -1.42, -0.42, 0.82, 0.62, -0.52, 0.08, 0.25, -1.32, 0.09, 1.46, 0.09, -0.73, -0.11, -0.01, -0.25, -0.24, 1.38, 0.96, -1.24, -0.35, -0.43, -0.53, 2.57, 0.12, 0.26, -0.85, -2.47, 0.76, 1.18, -0.04, 0.5, 0.67, 0.32, 0.98, 1.4, -0.5, -0.48, -2.09, -1.84, 0.24, -1.25, -0.69, 1.2, -0.11, -1.1, 0.37, -0.94, -0.93, 0.18, -0.88, -1.19, 0.14, 0.3, -0.77, -0.4, -0.46, 0.74, -0.67, -0.95, -0.88, -1.1, -2.28, -0.36, 1.12, 0.46, 0.47, 0.36, -0.18, -0.2, -1.18, 0.04, -0.59, 1.25, -0.05, 0.61, -0.65, 0.16, 0.7, -0.98, 0.25, 1.18, -0.54, 2.21, 0.25, -1.02, 0.33, -0.02, 0.03], "report": "Means over 124 cells, each ± its standard error. Learned potentials melted, quenched and relaxed them, and r²SCAN relaxed their middles further.\nLeft out: 3 because the gap was under 0.2 eV; 1 because an atom of the melt reached an outer face.\nThreshold shift from the blank: −0.16 ± 0.09 V. Single cells scatter by 0.97 V, with quartiles of −0.67, −0.08 and +0.45 V.\nThat is a dipole of −0.06 ± 0.03 D for each added cation, counted positive where the hafnia's side is positive.\nFrom the stack with no layer, the shift would be +0.10 ± 0.09 V. The check against measurements didn't settle which zero is better. The two zeros give opposite signs here.\nFormal ionic charges on the same atoms, with no electronic screening, would give −0.07 ± 0.30 V from the blank.\nIn 4 of the cells, HSE06 at fixed atoms moves the shift by −0.02 ± 0.02 V. That isn't included.\nNo measured shift was compared for B.\nNo measured shift was compared for Ge.\nB: effective coordination number 3.0, with B–O bonds of 1.37 Å. Of its oxygens, 24% also bind Si and 49% Hf. Its depths have a standard deviation of 2.1 Å.\nGe: effective coordination number 4.1, with Ge–O bonds of 1.77 Å. Of its oxygens, 25% also bind Si and 58% Hf. Its depths have a standard deviation of 1.9 Å.\nAgainst the stack with no layer, Si–O–Si bridges change by −0.6 ± 0.2 a cell, and oxygens on just one Si by +1.3 ± 0.4. Against the blank, whose HfO₂ itself opens about two bridges, they change by +1.4 ± 0.2 and −2.8 ± 0.4.\nCells with an O–O bond: 1.\nThickness added to the stack with no layer: +2.56 ± 0.02 Å. The melt was held 2.43 Å taller, by an assumed 33.4 Å³ for each added cation with its oxygen, so this thickness mostly repeats an input.\nGap of the whole slab: 4.77 ± 0.06 eV, against 5.09 in the blank. It is r²SCAN's mean of 3.73 eV, plus the 1.04 eV that HSE06 adds in 4 of the cells.\nIn r²SCAN the highest filled state lies 95% on O, with 43% in the two unmelted outer layers. In r²SCAN the lowest empty state lies 52% on O, 28% on Hf, 17% on Ge, with 28% in the two unmelted outer layers. A state's shares are as our DFT code divides it among the atoms, and another division would give other shares.\nEnergy to take in a cation from B₂O₃ (space group 152, relaxed in r²SCAN in VASP) and GeO₂ (space group 136, relaxed in r²SCAN in VASP): +0.32 ± 0.03 eV. It includes what the fast quench leaves in the glass.\nr²SCAN's root mean square force on the melted atoms was 0.18 eV/Å before it relaxed them. The largest force left in a cell has a median of 0.10 eV/Å, and is at most 5.22.", "run_times": ["melt and quench of 2 cells with the learned potential PET-MAD, 64 runs (167 atoms): 2,628 to 5,734 s each on 4 vCPUs (AMD EPYC, Intel Xeon).", "r²SCAN relaxation in our DFT code, 127 runs (167 atoms): 89 to 947 s each on 16 vCPUs (AMD EPYC, Intel Xeon).", "HSE06 single point in our DFT code, 4 runs (167 atoms): 550 to 1,149 s each on 16 vCPUs (AMD EPYC, Intel Xeon)."]}